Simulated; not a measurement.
{"film": "amorphous In–Zn oxide (In:Zn = 1:5)", "defect": "one added H", "method": "Plane-wave PAW DFT in VASP 6.6.1, with the potentials In_d, Ga_d_GW, Zn, O and H, at 450 eV, in a periodic amorphous cell of about 72 metal atoms, made self-consistent at the one k-point (¼, ¼, ¼). Each run begins with a rough one in PBEsol, which in a charged cell gives a BRMIX warning, as it starts from neutral atoms. Every run is a single point at a structure that r²SCAN relaxed in our DFT code, in a cell that a learned potential had quenched. A defect's structure is a minimum from a search about one site. It needn't be the lowest there, nor its charge the stable one. The cell has one defect for about 100 O, and a uniform background cancels any charge. Its O are matched to the perfect film's by the least movement, which also names any vacant site, and a distance from the defect is from the nearest of that site and its H. r²SCAN and LAK are meta-GGAs, and HSE06 is a screened hybrid. A shift is a core electron's binding energy, as XPS sees it, less its element's mean in the perfect cell. An initial-state shift has no hole, and is that of the depth of r²SCAN's 1s level, for the metals too. A shift with the hole comes from the cost in total energy of taking an electron from one atom's O 1s, In 3d, Ga 2p or Zn 2p shell and out of the cell, while the valence electrons relax, without spin, and the atoms and the other core electrons are held. That cost less the 1s level's depth is set against its mean over eight O, or two atoms of that metal, drawn at random from the perfect cell, and the difference is added to the initial-state shift. A defect's cell is aligned with the perfect one on the levels of the half of the atoms that lie furthest from the defect. The atoms described are any hydroxyl's O, the nearest metal to any H on metal and, where electrons are trapped, the nearby metal or pair of metals whose spheres gain most s electrons in r²SCAN. Beside an H, those must also match the metals that hold the electrons in our DFT code. If that leaves no O or no metal, the most changed one is added, which is that within 4 Å whose 1s level the defect moves most, up or down. In, Ga and Zn count as bonded to O within 2.65, 2.35 and 2.5 Å, and to H within 2.45, 2.2 and 2.25, and H to O within 1.3.", "film's_making": "The film is modelled by 6 cubic, periodic and stoichiometric cells of 150 atoms, with no surface and no hydrogen of their own. A learned potential cooled each from a melt, at 30 K/ps from 1,900 to 700 K, at no pressure. Most compositions were cooled more slowly, but those like this one then tend to crystallise. 2 more of this film's cells were dropped for beginning to crystallise. r²SCAN relaxed the cells to zero pressure, though a cube keeps a shear stress of about 1 GPa, and aged them: it put a vacancy (neutral, and +2) or a proton at each O, or a hydride beside each metal atom, relaxed, undid that and relaxed again, and kept any form that was over 0.04 eV lower with no O–O or metal–metal bond. A wider search can still find lower ones. A sputtered or ALD film isn't made so, and its structure may differ.", "known_errors": "An initial-state shift can have the wrong sign beside a defect: in our first 450 or so defects, r²SCAN's hole added 0.4 to 1.0 eV at a hydroxyl, and took 0.3 to 1.0 eV from a metal with trapped electrons, 0.2 ± 0.1 from a hydride's metal and 0.1 ± 0.2 from an O beside a vacancy. Beside a charged defect that was alone, with no free carriers, the shifts would be roughly 0.2 eV higher for each positive charge and lower for each negative one, which can be 100% of them, and that isn't added. The few drawn atoms leave the zero of the shifts with a hole unsure by about 0.04 eV, or 8% of a shift of 0.5 eV. In five defects' cells, a cutoff of 600 eV or four k-points moved r²SCAN's shifts by at most 0.01 eV, or 2% of their mean size. Between gases, such shifts were within about 5% of those of PySCF with all electrons, though each metal had only two or three gases. No larger cell was tried, and no second code has repeated a film.", "lab_check": "Against hydroxyls' measured O 1s shifts in eight crystalline hydroxides and oxyhydroxides, r²SCAN's were 14% (0.16 eV) off on average, mostly too small, which passes our bar of 25%. LAK's and HSE06's were 12% off. In amorphous InGaZnO₄, ZnGa₂O₄ and ZnAl₂O₄, seven separations of O 1s from a metal's line, less the same in that metal's own oxide, were 92% (0.23 eV) off in r²SCAN, which misses that bar, though the sources themselves scatter by 0.1 to 0.3 eV. The shifts of metal–metal bonds in GaSe and InSe had the right sign and were 33% too small, but are too few for a test. No shift at a vacancy or a hydride was checked.", "series": "XPS shifts: added H atoms in amorphous In–Zn oxide (In:Zn = 1:5)", "cell": {"name": "cell 1, site 129", "atoms_with_no_defect": "In12 Zn60 O78", "side_Å": 12.31, "film's_density_g/cm³": 5.92}, "charge": "−1", "hydrogen_is": "H on metal", "atoms_within_4_Å_of_the_defect_or_described_below,_by_their_numbers_in_this_cell,_xyz_in_Å": "H 150: 0.00 0.00 0.00; Zn 43: 1.35 -0.37 -0.82; In 3: -1.34 0.98 -1.25; O 139: 0.59 1.19 -2.19; O 79: -1.95 -1.13 -1.31; O 147: 1.72 -1.51 1.27; Zn 23: 1.94 0.41 1.74; O 126: -2.28 1.23 0.84; O 144: 2.71 1.07 -0.12; O 104: 0.78 1.81 2.42; Zn 15: 1.57 2.50 -1.16; Zn 28: -1.11 2.25 2.03; O 129: -0.88 -2.87 1.29; Zn 20: -2.50 -2.23 0.29; Zn 46: 0.35 -1.96 2.71; Zn 56: 0.80 -3.30 0.35; Zn 17: -0.81 -2.24 -2.46; O 106: 2.62 -1.17 -2.10; O 94: -1.55 3.10 -0.98; O 73: 0.59 -3.26 -1.59; Zn 30: -3.20 -0.12 1.95", "about_this_form": ["This form came from a search for H on metal, which usually isn't the lowest at this charge: in r²SCAN a hydroxyl beside a metal–metal bond is often lower."], "atoms": [{"line": "O 1s of atom 139", "is": "the most changed O within 4 Å", "neighbours_(and_how_many_O_each_metal_has)": "Zn at 1.94 Å (4 O), In at 2.10 Å (5 O), In at 2.16 Å (5 O), Zn at 2.21 Å (4 O)", "from_the_defect_Å": 2.56, "in_the_perfect_film": "Zn at 2.00 Å (4 O), Zn at 2.01 Å (4 O), In at 2.13 Å (5 O), In at 2.23 Å (5 O)", "moved_from_there_Å": 0.49, "initial-state_shift_in_r²SCAN_eV": 0.2, "of_which_the_change_from_the_perfect_film_eV": -0.8, "shift_with_the_hole_eV": {"r²SCAN": 0.1, "LAK": 0.11, "HSE06": 0.13}}, {"line": "Zn 2p of atom 43", "is": "the nearest metal to an H on metal", "neighbours": "O at 1.97, 2.11, 2.21 and 2.41 Å; H at 1.62 Å; nearest metal Zn at 2.70 Å", "from_the_defect_Å": 1.62, "in_the_perfect_film": "O at 1.98, 1.99, 2.01 and 2.13 Å; nearest metal Zn at 2.64 Å", "moved_from_there_Å": 0.25, "initial-state_shift_in_r²SCAN_eV": 0.99, "of_which_the_change_from_the_perfect_film_eV": 0.04, "shift_with_the_hole_eV": {"r²SCAN": 0.67, "LAK": 0.72, "HSE06": 0.64}}], "other_atoms_within_4_Å": {"columns": "the atom (and its neighbours), its distance from the defect in Å, its initial-state shift in r²SCAN, and the change in that from the perfect film, in eV", "rows": ["In 3 (5 O and 1 H, was 5 O) 2.07 0.10 -0.12", "O 79 (InZn3) 2.61 0.01 -0.29", "O 147 (Zn5) 2.62 0.02 -0.57", "Zn 23 (4 O) 2.64 0.03 -0.12", "O 126 (InZn3) 2.73 0.23 -0.21", "O 144 (Zn5) 2.92 0.06 -0.05", "O 104 (InZn3) 3.12 0.13 -0.04", "Zn 15 (4 O) 3.17 0.32 -0.13", "Zn 28 (4 O) 3.23 0.25 -0.02", "O 129 (Zn4) 3.27 0.16 -0.17", "Zn 20 (4 O) 3.36 0.01 -0.06", "Zn 46 (4 O) 3.37 0.20 -0.23", "Zn 56 (5 O) 3.42 0.04 -0.11", "Zn 17 (4 O) 3.42 0.04 -0.03", "O 106 (Zn4) 3.55 0.19 0.00", "O 94 (InZn2) 3.60 -0.47 -0.19", "O 73 (Zn4) 3.68 0.06 -0.06", "Zn 30 (4 O) 3.75 -0.16 -0.04"]}, "initial-state_shifts_in_r²SCAN_of_the_cell's_78_O": {"mean_change_from_the_perfect_film_of_the_10_within_4_Å_eV": -0.24, "greatest_eV": {"here": 0.56, "at_the_same_sites_in_the_perfect_film": 1.0}, "number_over_+0.8_eV": {"here": 0, "at_the_same_sites_in_the_perfect_film": 1}}, "rough_addition_to_the_shifts_beside_the_defect_if_it_were_alone,_with_no_background_or_free_carriers,_as_a_point_charge_in_the_film's_calculated_static_permittivity_eV": -0.23, "mean_seconds_for_one_hole_on_16_vCPUs,_with_the_last_two_starting_from_r²SCAN's_orbitals": {"the start in PBEsol": 192, "r²SCAN": 330, "LAK": 603, "HSE06": 1823}, "run_times": ["r²SCAN ground state, with core levels and field gradients, in VASP, 2 runs (150 to 151 atoms): 479 to 716 s each on 16 vCPUs (AMD EPYC).", "single points with a core hole in r²SCAN, then LAK, then HSE06, in VASP, 2 runs (151 atoms): 2,182 to 3,716 s each on 16 vCPUs (Intel Xeon).", "LAK ground state, with core levels and field gradients, in VASP (151 atoms): 296 s on 16 vCPUs (Intel Xeon).", "HSE06 ground state, with core levels and field gradients, in VASP (151 atoms): 2,557 s on 16 vCPUs (AMD EPYC)."]}